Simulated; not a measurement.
{"formula": "Ti2WSi6", "space_group": "C222", "property": "electric field gradients and quadrupole couplings", "method": {"name": "r²SCAN", "program": "dft", "known_error": "In our tests on 74 crystals, 83 quadrupole couplings of various elements lay typically 10% from the measured ones, and within 25% four times in five, though small ones can be far off."}, "notes": ["The gradients are for atoms at rest. Vzz is the tensor's principal value of largest size. A coupling is the size of eQVzz/h, for the isotope's tabulated quadrupole moment Q (Stone, IAEA, INDC(NDS)-0833, 2021). A site's number counts its element's sites in the structure's order.", "Spin–orbit coupling is left out, which can move the gradients at and beside W. In our tests it moved some heavy elements' by next to nothing, and Bi's in Bi₂Se₃ by over half.", "We haven't compared a gradient at W with measurement, so the known error doesn't cover it."], "caution": "Some of these results are doubtful; see the notes after them.", "values": {"sites": {"Ti": {"Vzz_1e21_V_per_m2": -1.95, "asymmetry": 0.76, "Vzz_axis": "at 59° to its shortest bond (to Si)", "isotope": "49Ti", "quadrupole_coupling_size_MHz": 11.6, "highest_NQR_line_MHz": 2.34}, "W": {"Vzz_1e21_V_per_m2": 5.69, "asymmetry": 0.07}, "Si1": {"Vzz_1e21_V_per_m2": -3.06, "asymmetry": 0.27}, "Si2": {"Vzz_1e21_V_per_m2": -2.0, "asymmetry": 0.58}}}, "structure": {"cell": {"a": 4.686, "b": 8.118, "c": 6.481}, "sites": [["Ti", "4k", 0.25, 0.25, 0.6671], ["W", "2a", 0, 0, 0], ["Si", "4g", 0, 0.3346, 0], ["Si", "8l", 0.2355, 0.42, 0.3334]], "relaxed_in": "r²SCAN", "starting_structure": "a calculated one from the Materials Project"}, "ground_state": {"method": "r²SCAN", "program": "dft", "energy_above_hull_meV_per_atom": 4, "magnetic_order": "none"}, "notes_on_the_results": {"notes": ["At W, Si1 and Si2, a coarser mesh of k-points may change the gradient by up to a quarter, or by 0.04 × 10²¹ V/m² where it is small."]}, "run_times": {"this_property": ["r²SCAN single point with electric field gradients, 2 runs (9 atoms): 12 s (1,764 k-points) and 23 s (3,300 k-points) on 16 vCPUs (AMD EPYC)."]}}